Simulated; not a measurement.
{"film": "amorphous SiO₂ of low density", "guest": "La", "charge": "+1", "method": "Plane-wave PAW DFT in our DFT code, at Γ, in fixed periodic cells with one added atom of the guest. Many starts were proposed by a learned potential, and r²SCAN found every structure here, with a cutoff of 330 eV, coarse grids and a held total spin. Energies are single points at those structures, with a free spin and the program's search for lower electronic states, in r²SCAN, r²SCAN+rVV10 and PBEsol at 570 eV, and in HSE06 and DD-PBE0 at 510 eV. (The cutoffs are smooth, and the program's warnings quote their upper ends, 10% higher.) Another method may prefer another site, spin or path than r²SCAN's. DD-PBE0 is PBE0 with 1/ε∞ of exact exchange, here 0.51. A full shell with a wide gap was tested for a magnetic state only in r²SCAN. There is no spin–orbit coupling, and no thermal or zero-point term. A cell's highest filled and lowest empty Kohn–Sham levels are given where they lie at the guest, shifted for its images, which can put them outside the gap.", "cells": "The film is modelled by 5 periodic cells, with no surface, which were chosen from 12 for a low energy and a wide gap. Each was built from chosen groups, with no dangling bond, by Wooten, Winer and Weaire's bond switching on our own rough springs, at a chosen 1.8 g/cm³, so its chemistry is assumed, and a deposited film has more defects. The learned potential PET-MAD-S 1.6 then relaxed each, with or without a brief anneal, and kept whichever of 60 or more local disturbances lowered it, and r²SCAN+rVV10 relaxed it to zero stress. This record uses 2 of them.", "check_against_measurements": "This film and charge haven't been checked. In the method's main check, which it missed, singly charged ions' barriers in SiO₂ and As₂Se₃ were about a quarter too low. Six looser comparisons were from 56% too low to 31% too high, and four disputed or doubtful measurements were missed by factors of 2 to 9.", "known_errors": "Cells' barriers scatter by a median 21% of their mean. A missed chain leaves a barrier too high, and a missed site too low. Searched twice as hard from another seed, 11 barriers under 2.8 eV moved by a mean of 7% (37% at worst). Higher ones are usually too high: 11 moved by a mean of 12% (39% at worst), mostly downwards. The RPA, at r²SCAN's structures, differed from 113 full shells' barriers by a mean of 4%, and VASP's r²SCAN from 14 barriers by 1%. In cells four times as large, 9 barriers at charge +1 moved by a mean of 1.4%, and 3 other saddles weren't found again. Real films have rarer and deeper traps, and other defects, than a few small cells do.", "film_alone": {"atoms_in_a_cell": {"Si": 36, "O": 72}, "density_g_per_cm3": 1.97, "r²SCAN_permittivity_at_Γ_as_a_median_of_three_cells": {"static": 3.31, "optical": 1.98}, "gap_at_Γ_eV": {"r²SCAN": 6.48, "r²SCAN+rVV10": 6.36, "PBEsol": 5.73, "HSE06": 7.53, "DD-PBE0": 10.99}}, "definitions": "A cell's barrier is the highest top on the lowest chain of hops found that takes the guest from its lowest site to a site at least 10 Å away, and counts from the lowest site. The search, in r²SCAN, pulled the guest from the low sites in many directions, ran elastic bands between some of them, converged the saddles that mattered, and relaxed to both sides of each. The other methods were run only at the first site and r²SCAN's one or two highest tops, so they can miss their own highest. It's that atom's own barrier, with no field and no other defect. The charge is the whole cell's, and the barrier has no correction for its images. The film's strain energy is that of its atoms as they stand, with the guest taken away, over the untouched film. Its lasting change compares the last site with the first, each emptied and relaxed. Two of the film's atoms count as bonded up to 0.33 Å over their covalent radii's sum, unless both are Si, Ge, B or P and they share two or more N, O or C neighbours. A bond is listed as broken or made only if their distance also changes by over 0.5 Å, and a metal's contacts with metals, Si or Ge aren't listed.", "this_charge's_mean_energy_over_the_stablest_at_mid-gap_eV": {"r²SCAN": 0.0, "HSE06": 0.0}, "mean_barrier_eV": {"r²SCAN": 2.86, "r²SCAN+rVV10": 2.9, "PBEsol": 2.67, "HSE06": 2.88, "DD-PBE0": 3.26}, "methods_spread_percent_of_r²SCAN's": 21, "methods_agree_on_the_cells'_order": true, "rates": {"about": "log₁₀ of the rate a second of such a move, from each method's mean barrier, with an assumed prefactor of 10¹³ a second, no field, and the film and the charge unchanged. An error of 0.2 eV is 1.5 powers of ten at 400 °C.", "100 °C": {"r²SCAN": -25.6, "r²SCAN+rVV10": -26.2, "PBEsol": -23.1, "HSE06": -25.9, "DD-PBE0": -31.0, "r²SCAN's_slowest_and_fastest_cells": [-28.4, -23.0]}, "400 °C": {"r²SCAN": -8.4, "r²SCAN+rVV10": -8.7, "PBEsol": -7.0, "HSE06": -8.6, "DD-PBE0": -11.4, "r²SCAN's_slowest_and_fastest_cells": [-9.9, -6.9]}}, "by_cell": {"cell 1": {"search": "12 paths that a learned potential proposed, 439 pulls (62 of them drawing together atoms of the film that had lost a bond) and 15 bands met 209 sites and 66 converged saddles, in 19,062 force calls, of which the last 3,894 gained little or nothing.", "barrier_eV": {"r²SCAN": 2.66, "r²SCAN+rVV10": 2.76, "PBEsol": 2.53, "HSE06": 2.64, "DD-PBE0": 3.05}, "r²SCAN": {"lowest_site": {"film's_bonds_changed": {"broken": {"Si–O": 1}}, "neighbours_Å": "O 2.10, O 2.47, O 2.52, O 2.77, O 2.81, O 2.84, O 3.15, O 3.21", "guest's_Bader_charge_e": 2.26, "cell's_moment_μB": 0, "highest_filled_level": {"over_the_film's_valence_edge_eV": 1.59, "share_on_the_guest": 0.01}, "lowest_empty_level": {"over_the_film's_valence_edge_eV": 4.16, "share_on_the_guest": 0.95}, "film's_strain_energy_eV": 8.31, "atoms_within_3.6_Å_of_the_guest_xyz": "O 1.60 1.35 -0.21; O -0.59 -1.88 -1.48; O 0.90 -2.31 0.47; O -0.70 0.40 -2.65; O -0.96 1.53 2.15; O 1.87 -1.29 -1.71; O -2.96 0.35 1.03; O -1.19 2.83 -0.93; Si 1.02 -2.77 -1.30; Si -1.16 -1.19 -2.82"}, "highest_top": {"distance_from_the_lowest_site_Å": 4.5, "film's_bonds_changed_since_then": {"broken": {"Si–O": 1}, "made": {"Si–O": 1}}, "neighbours_Å": "O 1.97, O 2.53, O 2.97, Si 3.10", "guest's_Bader_charge_e": 2.11, "cell's_moment_μB": 0, "highest_filled_level": {"over_the_film's_valence_edge_eV": 0.65, "share_on_the_guest": 0.06}, "lowest_empty_level": {"over_the_film's_valence_edge_eV": 3.62, "share_on_the_guest": 0.94}, "film's_strain_energy_eV": 7.94, "atoms_within_3.6_Å_of_the_guest_xyz": "O -0.75 -0.51 -1.75; O -0.06 1.86 -1.71; Si -1.45 1.03 -2.32; O -2.77 -0.10 1.07; Si -2.89 1.11 -0.13; O -2.41 2.52 0.62"}, "hops": [{"top_eV": 0.91, "neighbours_at_the_top_Å": "O 2.07, O 2.35, O 2.44, O 3.15", "next_site_eV": 0.72, "neighbours_there_Å": "O 2.08, O 2.35, O 2.39, O 2.68", "guest_moves_Å": 3.1, "film's_largest_move_Å": 0.8}, {"top_eV": 2.29, "neighbours_at_the_top_Å": "O 2.10, O 2.29, O 2.59, Si 2.78, O 3.15", "next_site_eV": 1.86, "neighbours_there_Å": "O 2.04, O 2.36", "guest_moves_Å": 0.9, "film's_largest_move_Å": 2.8}, {"top_eV": 2.25, "neighbours_at_the_top_Å": "O 2.11, O 2.31, Si 2.82, O 2.90", "next_site_eV": 2.02, "neighbours_there_Å": "O 2.09, O 2.64, O 2.70, Si 2.77", "guest_moves_Å": 1.1, "film's_largest_move_Å": 1.6, "lesser_sites_passed": 1}, {"top_eV": 2.66, "neighbours_at_the_top_Å": "O 1.97, O 2.53, O 2.97, Si 3.10", "next_site_eV": 1.59, "neighbours_there_Å": "O 2.01, O 2.48, O 2.69, O 2.76, O 2.80, O 2.98", "guest_moves_Å": 3.1, "film's_largest_move_Å": 1.3}, {"top_eV": 2.64, "neighbours_at_the_top_Å": "O 1.81, O 2.68, O 2.71, O 3.22", "next_site_eV": 2.36, "neighbours_there_Å": "O 1.81, O 2.86, O 2.93, O 3.04, O 3.06, O 3.21", "guest_moves_Å": 6.1, "film's_largest_move_Å": 5.1, "lesser_sites_passed": 3}], "film's_bonds_changed_at_the_end": {"broken": {"Si–O": 2}, "made": {"Si–Si": 1, "Si–O": 1}}, "lasting_change_in_the_film_eV": 7.34}}, "cell 2": {"search": "12 paths that a learned potential proposed, 510 pulls (89 of them drawing together atoms of the film that had lost a bond) and 16 bands met 237 sites and 62 converged saddles, in 21,563 force calls, of which the last 7,866 gained little or nothing.", "barrier_eV": {"r²SCAN": 3.06, "r²SCAN+rVV10": 3.04, "PBEsol": 2.82, "HSE06": 3.12, "DD-PBE0": 3.48}, "r²SCAN": {"lowest_site": {"film's_bonds_changed": {"broken": {"Si–O": 1}}, "neighbours_Å": "O 2.12, O 2.41, O 2.52, O 2.65, O 2.68, O 2.85, O 3.33", "guest's_Bader_charge_e": 2.25, "cell's_moment_μB": 0, "highest_filled_level": {"over_the_film's_valence_edge_eV": 1.73, "share_on_the_guest": 0.01}, "lowest_empty_level": {"over_the_film's_valence_edge_eV": 4.44, "share_on_the_guest": 0.92}, "film's_strain_energy_eV": 8.35, "atoms_within_3.6_Å_of_the_guest_xyz": "O -1.65 -0.88 1.00; O 1.72 0.56 1.59; O -0.23 2.24 1.12; O -0.37 1.60 -2.08; O -1.52 -1.34 -1.76; O 0.47 -2.65 -0.93; O -0.22 0.62 3.10; Si 0.81 1.85 2.57; O -2.23 2.40 -0.43; O 1.62 0.17 -2.90; O 1.61 -2.04 2.14; Si -1.06 -2.89 -1.46; Si 2.53 -0.70 2.26; Si -1.96 2.13 -2.01; Si -1.68 2.99 1.01"}, "highest_top": {"distance_from_the_lowest_site_Å": 7.0, "film's_bonds_changed_since_then": {"broken": {"Si–O": 1}, "made": {"Si–O": 1}}, "neighbours_Å": "O 2.12, O 2.44, O 2.58, O 2.79, O 2.85, O 2.94, O 2.98, O 3.12, O 3.29", "guest's_Bader_charge_e": 2.21, "cell's_moment_μB": 0, "lowest_empty_level": {"over_the_film's_valence_edge_eV": 4.1, "share_on_the_guest": 0.94}, "film's_strain_energy_eV": 8.88, "atoms_within_3.6_Å_of_the_guest_xyz": "O -0.45 0.06 -2.07; O 2.21 -0.20 1.01; O -1.96 -1.61 0.46; O -2.03 1.61 -1.03; O 2.31 1.45 -0.85; O -0.75 2.73 0.76; O -0.96 -0.61 2.75; Si -1.99 0.49 -2.25; O 1.17 -2.46 1.53; Si -1.10 2.93 -0.84; O 0.35 2.85 -1.59; Si -1.98 -1.74 2.13; Si 3.25 0.92 0.36; Si -2.44 -2.15 -1.17; Si 2.59 -1.68 1.68; O -2.95 -0.73 -1.81; O -1.19 -2.74 -1.92"}, "hops": [{"top_eV": 2.52, "neighbours_at_the_top_Å": "O 2.18, O 2.48, O 2.64, Si 2.64, O 2.80, O 2.81, O 3.24", "next_site_eV": 0.95, "neighbours_there_Å": "O 2.13, O 2.56, O 2.59, Si 2.82, O 3.12, O 3.13", "guest_moves_Å": 2.3, "film's_largest_move_Å": 2.2}, {"top_eV": 2.89, "neighbours_at_the_top_Å": "O 2.02, O 2.54, O 2.66, O 2.88", "next_site_eV": 0.65, "neighbours_there_Å": "O 2.12, O 2.17, O 2.77, O 2.83, O 2.86, O 3.10, O 3.15", "guest_moves_Å": 4.2, "film's_largest_move_Å": 1.1, "lesser_sites_passed": 1}, {"top_eV": 2.06, "neighbours_at_the_top_Å": "O 2.14, O 2.33, O 2.50, O 2.67, O 2.78, O 2.80, O 3.25", "next_site_eV": 0.88, "neighbours_there_Å": "O 2.14, O 2.18, O 2.72, O 2.79, O 2.85, O 2.89", "guest_moves_Å": 2.4, "film's_largest_move_Å": 2.5, "lesser_sites_passed": 2}, {"top_eV": 3.06, "neighbours_at_the_top_Å": "O 2.12, O 2.44, O 2.58, O 2.79, O 2.85, O 2.94, O 2.98, O 3.12, O 3.29", "next_site_eV": 0.52, "neighbours_there_Å": "O 2.10, O 2.17, O 2.78, O 2.89, O 2.90, O 3.04, O 3.13, O 3.17", "guest_moves_Å": 4.0, "film's_largest_move_Å": 1.9, "lesser_sites_passed": 8}, {"top_eV": 2.68, "top_is": "the highest point of a pull or a band, as no saddle converged", "neighbours_at_the_top_Å": "O 2.19, O 2.46, O 2.58, O 2.62, O 3.08", "next_site_eV": 0.7, "neighbours_there_Å": "O 2.11, O 2.13, O 2.81, O 2.84, O 2.99, O 3.10, O 3.23", "guest_moves_Å": 0.2, "film's_largest_move_Å": 1.1, "lesser_sites_passed": 2}, {"top_eV": 2.41, "neighbours_at_the_top_Å": "O 1.81, O 2.73, O 2.92", "next_site_eV": 2.3, "neighbours_there_Å": "O 1.82, O 2.69, O 3.00, O 3.06, O 3.14", "guest_moves_Å": 7.7, "film's_largest_move_Å": 7.0, "lesser_sites_passed": 4}], "film's_bonds_changed_at_the_end": {"broken": {"Si–O": 3}, "made": {"Si–Si": 1, "Si–O": 2}}, "lasting_change_in_the_film_eV": 7.48}}}, "doubts": ["Some of these results are doubtful; see the notes after them."], "notes_on_the_results": {"doubts": ["In cell 1 the guest leaves the film damaged, so a lower way probably exists, which may be a collective one.", "At the highest top in cell 2, in r²SCAN, r²SCAN+rVV10, PBEsol, HSE06 and DD-PBE0, an electron lies in the film, away from the guest.", "In cell 2 the guest leaves the film damaged, so a lower way probably exists, which may be a collective one."]}, "run_times": ["further relaxations at one charge, in r²SCAN at the searches' cutoff, in our DFT code, 2 runs (109 atoms): 2,141 to 2,589 s each on 8 vCPUs (Intel Xeon).", "a stretch of the search for hops, in r²SCAN at the searches' cutoff, in our DFT code, 10 runs (109 atoms): 16 to 9,449 s each on 16 vCPUs (AMD EPYC 9755, Intel Xeon, Intel Xeon 6975P-C).", "searches for saddles and their ends with a learned potential, and not DFT, 4 runs (109 atoms): 340 to 717 s each on one shared H100.", "saddles from proposed paths, in r²SCAN at the searches' cutoff, in our DFT code, 2 runs (109 atoms): 13,944 to 21,638 s each on 8 vCPUs (Intel Xeon).", "a stretch of the search for hops, in r²SCAN at the searches' cutoff, in our DFT code, 2 runs (109 atoms): 264 to 573 s each on one H100.", "single points in r²SCAN, with the search for lower states, in our DFT code, 8 runs (108 to 109 atoms): 42 to 1,598 s each on 8 vCPUs (AMD EPYC 9755).", "single points in r²SCAN, then r²SCAN+rVV10, then PBEsol, with the search for lower states, in our DFT code, 6 runs (109 atoms): 139 to 260 s each on 8 vCPUs (AMD EPYC 9755).", "single points in HSE06, then DD-PBE0, with the search for lower states, in our DFT code, 6 runs (109 atoms): 28 to 38 s each on one H100.", "relaxations of the film with the guest taken out, in r²SCAN at the searches' cutoff, in our DFT code, 2 runs (108 atoms): 316 to 401 s each on 4 vCPUs (AMD EPYC 9755).", "bands that could complete a lower chain, in r²SCAN at the searches' cutoff, in our DFT code (109 atoms): 67 s on one H100."]}